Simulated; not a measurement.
{"formula": "MgAu5Zn2", "space_group": "Fmm2", "property": "optical response and colour of a metal", "method": {"name": "r²SCAN", "program": "dft", "known_error": "In our tests on 21 metals, its reflectance near 633 nm missed the measured one by 4 percentage points in the median, but by 19 to 28 in copper, TiN and AuAl₂, and in an earlier test by 38 in VN."}, "notes": ["The spectrum is that of independent particles, without local fields or spin–orbit coupling. The free electrons' damping isn't calculated, but taken as 0.1 eV. The transitions between bands are smeared by 0.1 eV, and their lifetimes, which would smooth peaks and dips, are left out.", "A reflectance is a flat surface's at normal incidence, and the colour is that of its mirror reflection in daylight. They and ε are means over polarisations. The film is free-standing and has that mean ε, and the sunlight is AM1.5G. The sphere is far smaller than the wavelength, and a value for a range is a mean over photon energy.", "r²SCAN puts the filled d bands of Au too high, so any transitions from them begin too low, in a true metal by some tenths of an eV.", "The lowest plasmon is taken as the first energy at which ε₁ rises through zero with an ε₂ under 2, or under 5 if that zero is sharp."], "values": {"unscreened_plasma_energy_of_free_electrons_eV": 7.58, "least_unscreened_plasma_energy_over_polarisations_eV": 7.26, "polarisation_of_plasmon_and_onset": "along b", "lowest_plasmon_eV": null, "interband_onset_eV": null, "reflectance_percent": {"450 nm": 60, "550 nm": 72, "633 nm": 83, "650 nm": 84}, "permittivity_at_633_nm": {"ε1": -18, "ε2": 8.2}, "interband_ε2": {"0.5 eV": 84, "0.75 eV": 62, "1 eV": 31, "1.25 eV": 17, "1.5 eV": 13, "2 eV": 7.1, "3 eV": 7.6, "5 eV": 4.3}, "plasmonic_quality_−ε1/ε2_at_633_nm": 2.2, "colour_CIELAB": {"L*": 89, "a*": 6, "b*": 11, "C*": 12}, "sunlight_absorbed_by_an_opaque_piece_percent": 20, "daylight_through_a_10_nm_film_percent": 39, "width_of_hyperbolic_range_eV": 0.0, "absorption_of_a_small_sphere_in_water_um2_per_um3": {"400 to 700 nm": 22, "700 to 1350 nm": 1.7}, "mean_interband_ε2_from_800_to_2500_nm": 38}, "structure": {"cell": {"a": 5.797, "b": 9.418, "c": 9.723}, "sites": [["Mg", "4a", 0, 0, 0], ["Au", "4a", 0, 0, 0.4944], ["Au", "8b", 0.25, 0.25, 0.0617], ["Au", "8d", 0.2446, 0, 0.7509], ["Zn", "8c", 0, 0.2432, 0.3104]], "relaxed_in": "r²SCAN", "starting_structure": "a calculated one from the Alexandria database"}, "ground_state": {"method": "r²SCAN", "program": "dft", "energy_above_hull_meV_per_atom": 56, "magnetic_order": "none"}, "notes_on_the_results": {"notes": ["The free electrons' plasma energy is 7.58 eV (7.4 along a, 8.1 along b and 7.3 along c). The plasmon is given for light polarised along b, where the crystal conducts best. That polarisation's ε₁ first rises through zero at 7.18 eV, but with an ε₂ of 3.2 that is too damped to count as a plasmon. With such a loss a zero counts only if its width is under a fifth of its energy, and this one's width is more than that energy. That polarisation has no plasmon up to 21 eV.", "Up to 8 eV, the mean ε₂ of the transitions between bands has a local peak of 9.0 at 2.8 eV. For light polarised along b, the ε₂ of the transitions between bands is already over 1 at 0.3 eV, the lowest energy that is looked at, so no onset is given.", "At 633 nm, depending on the polarisation, it reflects 84% along a, 81% along b and 85% along c, a contrast of 4 points.", "The absorption of a small sphere of it in water has no strong, clear peak between 0.5 and 5 eV, but rises to 99 μm² per μm³ by 5 eV. The sphere's plasmon needs ε₁ near −3.5 and a small ε₂.", "From 7.02 eV to 7.56 eV, ε₁ is negative for one polarisation and positive for another. But to count as hyperbolic it has to be larger in size than ε₂ in both, and no such range is 0.05 eV wide. Within that stretch it comes nearest at 7.12 eV, where ε is 0.05 + 3.4i along a, −0.04 + 3.2i along b and −0.05 + 3.5i along c."]}, "run_times": {"this_property": ["r²SCAN single point with independent-particle optics (8 atoms, 8×8×8 k-mesh, 106 bands, k·p interpolation between the k-points): 1.9 min on 4 vCPUs (AMD EPYC)."]}}